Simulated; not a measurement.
{"subject": "GaAs with Mg on 3.12% of the Ga sites (6.9×10²⁰ cm⁻³)", "series": ["Dopants on 3.12% of the Ga sites of GaAs (6.9×10²⁰ cm⁻³)", "Mg on Ga in GaAs"], "host": {"name": "GaAs", "space_group": "F-43m", "conventional_vectors_ang": {"a": [5.668, 0.0, 0.0], "b": [0.0, 5.668, 0.0], "c": [0.0, 0.0, 5.668]}, "about": "Its lattice was relaxed beforehand in our DFT code, with r²SCAN.", "conduction_edge_at": "Γ", "valence_edge_at": "Γ"}, "cell": {"about": "One neutral dopant in a periodic cell with the undoped lattice, so the dopants form an ordered array, all of them substitutional, with no pairs, clusters or compensating defects. It doesn't show whether so much can be dissolved, or how much of it would be active in a real sample. In particular, one neutral dopant can't form a negative DX centre by taking another's electron.", "formula": "Ga31As32Mg", "nearest_dopants_apart_ang": 11.3, "vectors_ang": [[11.336, 0.0, 0.0], [0.0, 11.336, 0.0], [0.0, 0.0, 11.336]]}, "structure": {"method": "r²SCAN in VASP 6.6.1 (our patched build), on a k-mesh of 3×3×3, through Γ, with our own optimiser. PBEsol first relaxed 6 starts with no symmetry in a cell of 64 atoms: the dopant on its site, with its neighbours moved out or in, with a bond broken in either of two ways, and shaken. r²SCAN then relaxed the lowest few there, each with the symmetry that it nearly had, and the best once more with no symmetry and a bond stretched. A form with less symmetry is taken only if it's lower by about 0.03 eV. In r²SCAN, a dopant whose valence differs from the replaced atom's began with a moment, and unless one is given lost it, or was lower without it. A hybrid's own relaxation, which wasn't run, might trap a carrier that this leaves free.", "site": "Ga site, beside 4 As", "point_group": "-43m", "keeps_the_site's_symmetry": true, "dopant's_move_ang": 0.0, "bonds_ang": ["As 2.534", "As 2.534", "As 2.534", "As 2.534"], "the_replaced_atom's_bonds_ang": ["As 2.454", "As 2.454", "As 2.454", "As 2.454"], "atoms_near_the_dopant_ang": ["Mg 0.000 0.000 0.000", "As -1.463 1.463 -1.463", "As -1.463 -1.463 1.463", "As 1.463 1.463 1.463", "As 1.463 -1.463 -1.463", "Ga 0.028 2.841 2.841", "Ga -0.028 2.841 -2.841", "Ga -0.028 -2.841 2.841", "Ga 0.028 -2.841 -2.841", "Ga 2.841 0.028 2.841", "Ga 2.841 -0.028 -2.841", "Ga 2.841 2.841 0.028", "Ga 2.841 -2.841 -0.028", "Ga -2.841 -0.028 2.841", "Ga -2.841 0.028 -2.841", "Ga -2.841 2.841 -0.028", "Ga -2.841 -2.841 0.028"]}, "lattice_strain": {"method": "r²SCAN in VASP 6.6.1 (our patched build): the doped cell's stress, less the undoped cell's and corrected for the plane waves' cutoff and the forces left on its atoms, over the host's stiffness. This is the strain that would free the cell, to first order, averaged over the dopant's orientations. It includes the free carriers' own effect. The bands below are at the undoped lattice, and the gap's further change is the undoped host's under this strain, in r²SCAN.", "known_error": "Against measured lattices, for 17 dopants in Si, Ge, diamond, GaAs, GaSb and two oxides, the median error in the strain over the dopants' density was 0.25 Å³, or 9%, with every sign right, which passed our check. In those oxides, Nb's in SrTiO₃ was 1% too large, and Sn's in In₂O₃ 37% too small. It has no layered host.", "mean_linear_strain_percent": 0.155, "linear_strain_over_the_dopants'_density_ang3": 2.26, "gap's_further_change_eV": -0.037}, "bands": {"method": "Each method is a self-consistent run in VASP 6.6.1 (our patched build) on the structure above, with a Gaussian smearing of 0.08 eV and no spin–orbit coupling. Our own script unfolds its orbitals by projecting them on the host's Bloch states. A doped cell's band edge is where most of the weight of the host's edge state has gone, so the dopant's own states may lie in the gap beyond it. Where the dopant splits degenerate states, an edge or valley is the mean of those that fold onto one k-point of the cell. Changes are from the same cell with no dopant, and an edge's own shift is against the mean potential at the cores of the host's atoms beyond the dopant's neighbours. A share on an atom is that of the weight within all the atoms' spheres. Carriers count as free where over half of their orbital (or 35%, if that gives a whole number of them) lies on the host's few states nearest the edge, or nearly all on its nearest dozen, and the edge itself holds some. Two filled orbitals that share one such state evenly count as one. The plane waves reach 430 eV, with the PAW files As_GW, Ga_d_GW and Mg_GW. The undoped host's Fermi surface for that many carriers comes from fine k-meshes of its primitive cell, in the same method, at 0 K, and gives the rigid bands' values. The unfolded band's shift and slope at 4 pairs of k-points then give the values with the dopant, and those with the same carriers in a uniform background in its place. Those points lie away from the array's Bragg planes, on HSE06's surface for the nearest of 0.5, 1, 2 or 3 carriers in the cell. An ordered array also slows an orbital just by mixing in the host's states that it folds nearby, as a random alloy wouldn't. So the slope is divided by that which the same mixture of up to 14 of the nearest would have in the rigid bands. The Fermi level and the edges keep the array's repulsion between those states, except among nearly level ones, whose mean is taken. The optical mass is ne²/ε₀ωp², with ωp unscreened, so a measured plasma edge lies lower by about √ε∞. It has no enhancement by phonons. None of these functionals has the carriers' dynamical screening, which narrows a real doped crystal's gap, and only the hybrid has part of their exchange. The absorption edge is the lowest vertical transition that the carriers don't block, whether or not it's allowed, with no excitons or band tails. The band that holds no carriers is taken to shift as its edge does. The array folds host states near the valence edge onto each other, and the dopant's self-consistent potential mixes them. The scattering potential is the root-mean-square matrix element between those that first become nearly level, about 0.27 eV from the edge and 0.55 Å⁻¹ apart, times the cell's volume. Where a second band is nearly level at the same wavevector, the mean includes the element with it too, which may be zero by symmetry. In the Born approximation the rate of scattering between them goes as its square. It isn't a mobility, and says nothing of scattering between other states. It's left out where the dopant mixes them strongly with further levels.", "known_error": "The masses missed our check against measured plasma energies: for 10 pairs of host and dopant, HSE06's median error was 32%, and the meta-GGAs' 19 to 34%. In HSE06, Mo in In₂O₃ got no mass, and counts as a miss. P in Ge was within 1%, Sn in In₂O₃ about 10% too light, C in GaAs 45% too heavy, and Nb in SrTiO₃ 65% too light. Two labs' masses for Al in ZnO themselves differ by a factor of 1.8. The rise of the absorption edge, or of the Fermi level over the valence edge, missed our check: for 10 donors in oxides and GaN, HSE06's was always above the measured one, by a median of 0.24 eV, or 82%, and the meta-GGAs' by 0.23 to 0.29 eV. It had the right order in 39 of the 41 pairs of one lab's samples that differ by over 0.05 eV. The gap's narrowing by carriers missed our check: for Si in β-Ga₂O₃ and Zn in GaAs, HSE06 gave only about 12% of that inferred from measurements, and the meta-GGAs about 5%. In our tests on F in ZnO and Al in Si, a cutoff of 620 eV with finer grids moved the meta-GGAs' change of gap, Fermi level and mass by at most 1%. For Al in 54 atoms of Si, a finer k-mesh moved HSE06's by 3%, 1% and under 1%. The array's shape matters. For 147 dopants in two shapes of cell, scaled to one concentration, r²SCAN's change of gap differed by a median of 0.012 eV (28% of it), and for one in ten by over 0.04 eV, or more than its own size. Between two shapes of cell, for 120 donors and acceptors in r²SCAN, the dopant's effect on the Fermi level differed by a median of 0.006 eV (2% of its depth), and for one in ten by over 0.04 eV (9%). Its effect on the mass differed by under 4% of the mass for nine in ten. ", "HSE06, a screened hybrid": {"k_mesh": "2×2×2, shifted off Γ", "spin": "It was run without spin.", "outcome": "Each dopant gives 1 free hole to the host's valence band, or 6.9×10²⁰ cm⁻³.", "undoped_gap_eV": 1.304, "gap_change_eV": -0.005, "conduction_edge": {"shift_eV": 0.069, "weight_kept_percent": 93, "on_the_dopant_percent": 0.1}, "valence_edge": {"shift_eV": 0.073, "weight_kept_percent": 98, "on_the_dopant_percent": 0.4}, "next_valleys": [{"band": "conduction", "at": "L", "from_the_edge_when_undoped_eV": 0.411, "change_eV": 0.004}], "free_holes": {"with_the_dopant": {"fermi_level_below_the_valence_edge_eV": 0.22, "fermi_level_below_the_conduction_edge_eV": 1.519, "absorption_edge's_rise_eV": 0.397, "optical_mass_in_electron_masses": 0.409, "unscreened_plasma_energy_eV": 1.52}, "undoped_in_a_uniform_background": {"gap_change_eV": -0.017, "fermi_level_below_the_valence_edge_eV": 0.232, "absorption_edge's_rise_eV": 0.397, "optical_mass_in_electron_masses": 0.395, "unscreened_plasma_energy_eV": 1.55}, "undoped_with_rigid_bands": {"fermi_level_below_the_valence_edge_eV": 0.228, "absorption_edge's_rise_eV": 0.41, "optical_mass_in_electron_masses": 0.397, "unscreened_plasma_energy_eV": 1.54, "states_at_the_fermi_level_per_eV_cm3": 4.7e+21}}, "band_at_the_fermi_surface": {"slope_over_the_undoped_band's": 0.97, "at_each_pair_of_k_points": [0.97, 0.97, 0.97, 0.97], "with_only_the_seven_nearest_put_down_to_the_array": 0.96, "with_the_array's_own_slowing": 0.95, "weight_kept_percent": 95, "on_the_dopant_percent": 0.6, "mostly_in_its_shell": "p", "on_the_replaced_atom_when_undoped_percent": 0.9}, "scattering_potential_for_holes_eV_ang3": 40.0}, "r²SCAN, a meta-GGA": {"k_mesh": "6×6×6, shifted off Γ", "spin": "It was run without spin.", "outcome": "Each dopant gives 1 free hole to the host's valence band, or 6.9×10²⁰ cm⁻³.", "gap_change_eV": 0.019, "conduction_edge": {"shift_eV": 0.072, "weight_kept_percent": 92, "on_the_dopant_percent": 0.1}, "valence_edge": {"shift_eV": 0.053, "weight_kept_percent": 98, "on_the_dopant_percent": 0.4}, "next_valleys": [{"band": "conduction", "at": "L", "from_the_edge_when_undoped_eV": 0.409, "change_eV": 0.003}], "free_holes": {"with_the_dopant": {"fermi_level_below_the_valence_edge_eV": 0.211, "fermi_level_below_the_conduction_edge_eV": 1.156, "absorption_edge's_rise_eV": 0.414, "optical_mass_in_electron_masses": 0.42, "unscreened_plasma_energy_eV": 1.5}, "undoped_in_a_uniform_background": {"gap_change_eV": 0.006, "fermi_level_below_the_valence_edge_eV": 0.224, "absorption_edge's_rise_eV": 0.414, "optical_mass_in_electron_masses": 0.404, "unscreened_plasma_energy_eV": 1.53}, "undoped_with_rigid_bands": {"fermi_level_below_the_valence_edge_eV": 0.225, "absorption_edge's_rise_eV": 0.409, "optical_mass_in_electron_masses": 0.402, "unscreened_plasma_energy_eV": 1.53, "states_at_the_fermi_level_per_eV_cm3": 4.7e+21}, "rigid_bands'_change_with_spin_orbit_coupling": {"fermi_level's_depth_eV": 0.097, "optical_mass_percent": 24}}, "band_at_the_fermi_surface": {"slope_over_the_undoped_band's": 0.96, "at_each_pair_of_k_points": [0.96, 0.96, 0.96, 0.96], "with_only_the_seven_nearest_put_down_to_the_array": 0.94, "with_the_array's_own_slowing": 0.93, "weight_kept_percent": 95, "on_the_dopant_percent": 0.6, "mostly_in_its_shell": "p", "on_the_replaced_atom_when_undoped_percent": 0.9}, "scattering_potential_for_holes_eV_ang3": 40.0}, "TASK, a meta-GGA made for band gaps": {"k_mesh": "6×6×6, shifted off Γ", "spin": "It was run without spin.", "outcome": "Each dopant gives 1 free hole to the host's valence band, or 6.9×10²⁰ cm⁻³.", "gap_change_eV": 0.009, "conduction_edge": {"shift_eV": 0.065, "weight_kept_percent": 91, "on_the_dopant_percent": 0.0}, "valence_edge": {"shift_eV": 0.056, "weight_kept_percent": 98, "on_the_dopant_percent": 0.4}, "next_valleys": [{"band": "conduction", "at": "L", "from_the_edge_when_undoped_eV": 0.337, "change_eV": 0.009}], "free_holes": {"with_the_dopant": {"fermi_level_below_the_valence_edge_eV": 0.221, "fermi_level_below_the_conduction_edge_eV": 1.781, "absorption_edge's_rise_eV": 0.405, "optical_mass_in_electron_masses": 0.413, "unscreened_plasma_energy_eV": 1.51}, "undoped_in_a_uniform_background": {"gap_change_eV": 0.009, "fermi_level_below_the_valence_edge_eV": 0.235, "absorption_edge's_rise_eV": 0.418, "optical_mass_in_electron_masses": 0.396, "unscreened_plasma_energy_eV": 1.55}, "undoped_with_rigid_bands": {"fermi_level_below_the_valence_edge_eV": 0.236, "absorption_edge's_rise_eV": 0.41, "optical_mass_in_electron_masses": 0.394, "unscreened_plasma_energy_eV": 1.55, "states_at_the_fermi_level_per_eV_cm3": 4.6e+21}}, "band_at_the_fermi_surface": {"slope_over_the_undoped_band's": 0.95, "at_each_pair_of_k_points": [0.96, 0.95, 0.96, 0.95], "with_only_the_seven_nearest_put_down_to_the_array": 0.94, "with_the_array's_own_slowing": 0.93, "weight_kept_percent": 95, "on_the_dopant_percent": 0.5, "mostly_in_its_shell": "p", "on_the_replaced_atom_when_undoped_percent": 0.8}, "scattering_potential_for_holes_eV_ang3": 41.0}, "LAK, a meta-GGA made for gaps and bonding": {"k_mesh": "6×6×6, shifted off Γ", "spin": "It was run without spin.", "outcome": "Each dopant gives 1 free hole to the host's valence band, or 6.9×10²⁰ cm⁻³.", "gap_change_eV": 0.002, "conduction_edge": {"shift_eV": 0.06, "weight_kept_percent": 90, "on_the_dopant_percent": 0.1}, "valence_edge": {"shift_eV": 0.058, "weight_kept_percent": 98, "on_the_dopant_percent": 0.4}, "next_valleys": [{"band": "conduction", "at": "L", "from_the_edge_when_undoped_eV": 0.269, "change_eV": 0.012}], "free_holes": {"with_the_dopant": {"fermi_level_below_the_valence_edge_eV": 0.208, "fermi_level_below_the_conduction_edge_eV": 1.624, "absorption_edge's_rise_eV": 0.381, "optical_mass_in_electron_masses": 0.438, "unscreened_plasma_energy_eV": 1.47}, "undoped_in_a_uniform_background": {"gap_change_eV": 0.0, "fermi_level_below_the_valence_edge_eV": 0.221, "absorption_edge's_rise_eV": 0.393, "optical_mass_in_electron_masses": 0.421, "unscreened_plasma_energy_eV": 1.5}, "undoped_with_rigid_bands": {"fermi_level_below_the_valence_edge_eV": 0.222, "absorption_edge's_rise_eV": 0.393, "optical_mass_in_electron_masses": 0.419, "unscreened_plasma_energy_eV": 1.5, "states_at_the_fermi_level_per_eV_cm3": 4.9e+21}}, "band_at_the_fermi_surface": {"slope_over_the_undoped_band's": 0.96, "at_each_pair_of_k_points": [0.96, 0.96, 0.96, 0.96], "with_only_the_seven_nearest_put_down_to_the_array": 0.94, "with_the_array's_own_slowing": 0.93, "weight_kept_percent": 95, "on_the_dopant_percent": 0.6, "mostly_in_its_shell": "p", "on_the_replaced_atom_when_undoped_percent": 0.9}, "scattering_potential_for_holes_eV_ang3": 41.0}, "agreement": "The methods agree on the number of free carriers. At the undoped lattice the gap changes by no more than 0.01 eV in HSE06, TASK and LAK, and widens in r²SCAN. Against the rigid bands', the optical mass changes by no more than 8% in HSE06, r²SCAN, TASK and LAK."}, "run_times": ["PBEsol relaxation of a doped cell in VASP, 6 runs (64 atoms): 195 to 426 s each on 8 vCPUs (AMD EPYC, Intel Xeon).", "r²SCAN relaxation of a doped cell in VASP, 3 runs (64 atoms): 1,157 to 3,591 s each on 32 vCPUs (AMD EPYC).", "r²SCAN bands of the doped cell in VASP (64 atoms): 1,031 s on 32 vCPUs (AMD EPYC).", "r²SCAN stress of the doped cell in VASP (64 atoms): 1,002 s on 32 vCPUs (AMD EPYC).", "r²SCAN stress of the undoped cell in VASP (64 atoms): 769 s on 32 vCPUs (AMD EPYC).", "r²SCAN bands of the undoped cell in VASP (64 atoms): 922 s on 32 vCPUs (AMD EPYC).", "r²SCAN bands of the undoped cell with carriers in a uniform background in VASP (64 atoms): 942 s on 32 vCPUs (AMD EPYC).", "TASK bands of the doped cell in VASP (64 atoms): 1,263 s on 32 vCPUs (AMD EPYC).", "TASK bands of the undoped cell in VASP (64 atoms): 847 s on 32 vCPUs (AMD EPYC).", "TASK bands of the undoped cell with carriers in a uniform background in VASP (64 atoms): 1,055 s on 32 vCPUs (AMD EPYC).", "LAK bands of the doped cell in VASP (64 atoms): 1,208 s on 32 vCPUs (Intel Xeon).", "LAK bands of the undoped cell in VASP (64 atoms): 983 s on 32 vCPUs (AMD EPYC).", "LAK bands of the undoped cell with carriers in a uniform background in VASP (64 atoms): 703 s on 32 vCPUs (Intel Xeon).", "HSE06 bands of the doped cell in VASP (64 atoms): 5,493 s on 32 vCPUs (Intel Xeon).", "HSE06 bands of the undoped cell in VASP (64 atoms): 6,472 s on 32 vCPUs (AMD EPYC).", "HSE06 bands of the undoped cell with carriers in a uniform background in VASP (64 atoms): 5,517 s on 32 vCPUs (AMD EPYC)."]}